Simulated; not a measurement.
{"formula": "C6H16Ag2Br4N2", "space_group": "P2_1/c", "property": "electric field gradients and quadrupole couplings", "method": {"name": "r²SCAN+rVV10", "program": "dft", "known_error": "In our tests on 74 crystals, 83 quadrupole couplings of various elements lay typically 10% from the measured ones, and within 25% four times in five, though small ones can be far off."}, "notes": ["The gradients are for atoms at rest. Vzz is the tensor's principal value of largest size. A coupling is the size of eQVzz/h, for the isotope's tabulated quadrupole moment Q (Stone, IAEA, INDC(NDS)-0833, 2021). A site's number counts its element's sites in the structure's order.", "Our tests had no ²H, and no ¹⁴N in a molecule. Where water or a CH₃, NH₃ or NH₄ group turns, a measured coupling is an average, and can be far smaller.", "The remaining notes are on the crystal's structure and ground state.", "r²SCAN+rVV10 puts Cu's and Ag's filled d levels too high, so such a compound's gap is typically 0.6 to 1.1 eV too narrow, and can close."], "caution": "Some of these results are doubtful; see the notes after them.", "values": {"sites": {"Ag": {"Vzz_1e21_V_per_m2": 3.6, "asymmetry": 0.27}, "C1": {"Vzz_1e21_V_per_m2": 1.31, "asymmetry": 0.31}, "C2": {"Vzz_1e21_V_per_m2": 3.83, "asymmetry": 0.29}, "C3": {"Vzz_1e21_V_per_m2": 3.88, "asymmetry": 0.32}, "N": {"Vzz_1e21_V_per_m2": -1.63, "asymmetry": 0.9, "isotope": "14N", "quadrupole_coupling_size_MHz": 0.806, "highest_NQR_line_MHz": 0.786}, "H1": {"Vzz_1e21_V_per_m2": 2.74, "asymmetry": 0.04, "isotope": "2H", "quadrupole_coupling_size_MHz": 0.189, "highest_NQR_line_MHz": 0.144}, "H2": {"Vzz_1e21_V_per_m2": 2.73, "asymmetry": 0.04, "isotope": "2H", "quadrupole_coupling_size_MHz": 0.188, "highest_NQR_line_MHz": 0.143}, "H3": {"Vzz_1e21_V_per_m2": 2.6, "asymmetry": 0.04, "isotope": "2H", "quadrupole_coupling_size_MHz": 0.18, "highest_NQR_line_MHz": 0.136}, "H4": {"Vzz_1e21_V_per_m2": 2.79, "asymmetry": 0.05, "isotope": "2H", "quadrupole_coupling_size_MHz": 0.193, "highest_NQR_line_MHz": 0.147}, "H5": {"Vzz_1e21_V_per_m2": 2.78, "asymmetry": 0.03, "isotope": "2H", "quadrupole_coupling_size_MHz": 0.192, "highest_NQR_line_MHz": 0.146}, "H6": {"Vzz_1e21_V_per_m2": 2.64, "asymmetry": 0.07, "isotope": "2H", "quadrupole_coupling_size_MHz": 0.183, "highest_NQR_line_MHz": 0.14}, "H7": {"Vzz_1e21_V_per_m2": 2.59, "asymmetry": 0.08, "isotope": "2H", "quadrupole_coupling_size_MHz": 0.179, "highest_NQR_line_MHz": 0.138}, "H8": {"Vzz_1e21_V_per_m2": 2.55, "asymmetry": 0.05, "isotope": "2H", "quadrupole_coupling_size_MHz": 0.176, "highest_NQR_line_MHz": 0.134}, "Br1": {"Vzz_1e21_V_per_m2": 21.2, "asymmetry": 0.46, "Vzz_axis": "at 73° to the line to its nearest atom, an H", "isotope": "79Br", "quadrupole_coupling_size_MHz": 158, "highest_NQR_line_MHz": 81.9}, "Br2": {"Vzz_1e21_V_per_m2": 15.5, "asymmetry": 0.53, "Vzz_axis": "at 85° to the line to its nearest atom, an H", "isotope": "79Br", "quadrupole_coupling_size_MHz": 116, "highest_NQR_line_MHz": 60.6}}}, "structure": {"cell": {"a": 7.755, "b": 7.99, "c": 12.846, "beta": 118.58}, "sites": [["Ag", "4e", 0.0133, 0.0318, 0.3928], ["C", "4e", 0.2554, 0.063, 0.108], ["C", "4e", 0.4145, 0.0044, 0.0804], ["C", "4e", 0.4692, 0.6498, 0.4297], ["N", "4e", 0.3227, 0.5912, 0.4656], ["H", "4e", 0.1511, 0.1445, 0.0377], ["H", "4e", 0.1779, 0.5435, 0.6196], ["H", "4e", 0.2166, 0.5174, 0.3993], ["H", "4e", 0.2559, 0.6962, 0.4773], ["H", "4e", 0.3203, 0.1337, 0.1905], ["H", "4e", 0.3894, 0.7124, 0.3442], ["H", "4e", 0.4362, 0.2409, 0.0042], ["H", "4e", 0.487, 0.0843, 0.8525], ["Br", "4e", 0.0531, 0.2067, 0.7747], ["Br", "4e", 0.3266, 0.5574, 0.0964]], "relaxed_in": "r²SCAN+rVV10", "starting_structure": "a measured one from the Crystallography Open Database"}, "ground_state": {"method": "r²SCAN+rVV10", "program": "dft", "energy_above_hull_meV_per_atom": 76, "magnetic_order": "none"}, "notes_on_the_results": {"notes": ["By Löwdin's projections, Br1's p orbital along the axis of Vzz holds 1.79 electrons, and the two across it 1.93 each on average; Br2's p orbital along the axis of Vzz holds 1.80 electrons, and the two across it 1.91 each on average. These counts move charge from anions to cations, so they compare only between sites with like neighbours, and to about 0.03 electron. In our tests an imbalance of under 0.2 electron followed the gradient poorly.", "Where the asymmetry is near 1, Vzz's sign and axis say little."]}, "run_times": {"this_property": ["r²SCAN+rVV10 single point with electric field gradients (60 atoms, 60 k-points): 22 s on 16 vCPUs (AMD EPYC).", "r²SCAN+rVV10 single point (60 atoms, 60 k-points): 35 s on 16 vCPUs (AMD EPYC).", "Together these used 15 vCPU-minutes."]}}